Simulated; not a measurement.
{"formula": "MnFe3Ir12", "space_group": "P4/mmm", "property": "orbital make-up of the electronic states", "method": {"name": "r²SCAN, with Löwdin's projections of the states", "program": "our DFT code", "known_error": "In our tests on 61 crystals, our DFT code and VASP agreed within 0.05 eV on a centre and 1 point on a share nine times in ten, but another choice of orbitals often changes a share by 10 to 60% of itself, and typically moves a centre by 0.1 eV, or by 0.3 for an early metal's d and 0.7 for a metal's p."}, "notes": ["Our DFT code projects the states on free atoms' orbitals, made orthogonal by Löwdin's method, and our own script averages over energy, so counts and shares are approximate.", "A shell's centre is the mean energy of the middle 80% of its filled states, over all its element's atoms, and its marks are the means around their 10% and 90% points. Its count includes its share of the bonds, so a formally empty shell has one too.", "Energies are from the Fermi level, and states are counted down to −12 eV. A shell may have gaps between its marks, so its centre is a mean and needn't be a level. Weight in a distant band can pull a mark far out, and the centre too.", "Densities of states are of both spins, and are converged to about 5%, except beside narrow peaks and in dips. Those at the Fermi level are averaged over about 0.1 eV, so beside a steep edge they take in its tail.", "The rest of the states lies in shells that aren't named, such as most elements' outer s, or in no orbital, as between the atoms. Most metals' empty p shells aren't projected on, so their neighbours' counts and shares take in part of that weight.", "These states are calculated without spin–orbit coupling, which would split Ir 5d.", "The remaining notes are on the crystal's structure and ground state.", "r²SCAN puts the magnetic metals Cr, Fe and Co too low in energy beside many of their compounds, so one that has been made can seem unstable, most of all where that element is among its competing phases.", "r²SCAN can give a metal moments that are too large, or that the real one lacks, and can choose the wrong order."], "caution": "The crystal's structure or ground state is in some doubt; see the notes after the results.", "values": {"filled_shells": {"Mn 3d": {"electrons_per_atom": 5.6, "centre_eV": -2.88, "lower_mark_eV": -5.5, "upper_mark_eV": -0.8}, "Fe 3d": {"electrons_per_atom": 6.5, "centre_eV": -3.55, "lower_mark_eV": -5.9, "upper_mark_eV": -1.0}, "Ir 5d": {"electrons_per_atom": 7.9, "centre_eV": -3.5, "lower_mark_eV": -6.3, "upper_mark_eV": -0.7}}, "states_at_the_fermi_level_per_eV_per_atom": 0.79, "mean_states_per_eV_per_atom_in_ranges_from_the_fermi_level": {"−1.5 to 0 eV": 1.12, "−0.3 to 0 eV": 0.99, "0 to 0.3 eV": 0.75, "0 to 1.5 eV": 0.85}, "shares_at_the_fermi_level_percent": {"Ir 5d": 77, "Fe 3d": 10, "Mn 3d": 4, "the rest": 9}, "states_at_the_fermi_level_per_eV_per_atom_of_its_element": {"Mn 3d": 0.45, "Fe 3d": 0.42, "Ir 5d": 0.81}}, "structure": {"cell": {"a": 3.807, "c": 15.257}, "sites": [["Mn", "1a", 0, 0, 0], ["Fe", "1b", 0, 0, 0.5], ["Fe", "2g", 0, 0, 0.2504], ["Ir", "1c", 0.5, 0.5, 0], ["Ir", "1d", 0.5, 0.5, 0.5], ["Ir", "2h", 0.5, 0.5, 0.2504], ["Ir", "4i", 0, 0.5, 0.1254], ["Ir", "4i", 0, 0.5, 0.3751]], "relaxed_in": "r²SCAN", "starting_structure": "a calculated one from the Alexandria database"}, "ground_state": {"method": "r²SCAN", "program": "our DFT code", "energy_above_hull_meV_per_atom": 27, "magnetic_order": "antiferromagnetic", "kind_of_order_is_decided_in_this_method": false}, "notes_on_the_results": {"notes": ["Within 1.5 eV of the Fermi level the density of states, per eV and atom and averaged over about 0.1 eV, is highest (1.47) at +1.45 eV. Within 1.5 eV of the Fermi level it is lowest (0.62) at +0.75 eV.", "The remaining notes are on the crystal's structure and ground state.", "The magnetic order is undecided, since the lowest states are too close to rank with confidence.", "In its magnetic order, a distortion strains the crystal by up to 0.2%, which is averaged out in the structure that is given."]}, "run_times": {"this_property": ["Our DFT code, r²SCAN single point with density of states (32 atoms, 135 k-points, 765-point k-mesh for the density of states, spin-polarised): 26 min on 16 vCPUs (Intel Xeon)."]}}